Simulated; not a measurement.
{"formula": "NiMnCr2O6", "space_group": "R3", "property": "infrared spectrum", "method": {"name": "r²SCAN+U (U = 2.4 eV on Ni, 1.7 eV on Mn and 1 eV on Cr), from the harmonic vibrations at Γ and the Born charges, with those charges from Berry phases, and with the electronic permittivity in HSE06", "program": "dft", "known_error": "In our tests of r²SCAN on 200 measured infrared and Raman lines of 41 crystals, half of the frequencies were within 1.6% and nine in ten within 7%, soft ones worst, but no intensity was compared with a measurement; none of those tests was on a magnet."}, "notes": ["In our tests HSE06's electronic permittivity was 5% below the measured one in MnO, and 7 to 25% below PBEsol+U's in four oxides.", "By symmetry, the optical modes are 9A + 9E, seen in both Raman and infrared spectra.", "Only a few kinds of bond are examined in naming a mode's motion, so it may also stretch others.", "The lines are at their harmonic, transverse frequencies. Stability away from Γ wasn't calculated. Intensities are areas, averaged over directions and for a mole of the formula as it's written. A relative one has the largest as 100. Brackets give the direction of the field that is absorbed. Only the main shares of the kinetic energy are given.", "The remaining notes are on the crystal's structure and ground state.", "In our tests on oxides, the gap in r²SCAN with a U missed measured ones by 0.5 eV on average, and was about as often too wide as too narrow.", "r²SCAN+U can choose the wrong magnetic order, or give one to a crystal that really has none."], "values": {"infrared_active_lines": 18, "strongest_line_cm-1": 535, "its_intensity_km_per_mol": 3918, "total_intensity_km_per_mol": 7476, "highest_polar_longitudinal_frequency_cm-1": 703, "lines": [{"frequency_cm-1": 212, "symmetry": "A (∥ c)", "relative_intensity": 0, "raman_active": true, "kinetic_energy": "Ni 60%, Cr 23%"}, {"frequency_cm-1": 251, "symmetry": "E (⊥ c)", "relative_intensity": 1, "raman_active": true, "kinetic_energy": "Ni 73%"}, {"frequency_cm-1": 293, "symmetry": "A (∥ c)", "relative_intensity": 2, "raman_active": true, "kinetic_energy": "Cr 56%, Mn 22%, Ni 17%"}, {"frequency_cm-1": 309, "symmetry": "E (⊥ c)", "relative_intensity": 0, "raman_active": true, "kinetic_energy": "Cr 74%, Mn 19%"}, {"frequency_cm-1": 344, "symmetry": "E (⊥ c)", "relative_intensity": 0, "raman_active": true, "kinetic_energy": "O 86%"}, {"frequency_cm-1": 377, "symmetry": "A (∥ c)", "relative_intensity": 12, "raman_active": true, "kinetic_energy": "O 62%, Cr 35%"}, {"frequency_cm-1": 402, "symmetry": "E (⊥ c)", "relative_intensity": 1, "raman_active": true, "kinetic_energy": "Cr 46%, Mn 33%, O 19%"}, {"frequency_cm-1": 420, "symmetry": "A (∥ c)", "relative_intensity": 5, "raman_active": true, "kinetic_energy": "O 48%, Cr 27%, Mn 21%"}, {"frequency_cm-1": 438, "symmetry": "E (⊥ c)", "relative_intensity": 2, "raman_active": true, "kinetic_energy": "O 93%"}, {"frequency_cm-1": 453, "symmetry": "A (∥ c)", "relative_intensity": 3, "raman_active": true, "kinetic_energy": "O 95%"}, {"frequency_cm-1": 499, "symmetry": "E (⊥ c)", "relative_intensity": 5, "raman_active": true, "kinetic_energy": "O 96%", "motion": "stretches Cr–O and Mn–O"}, {"frequency_cm-1": 524, "symmetry": "A (∥ c)", "relative_intensity": 45, "raman_active": true, "kinetic_energy": "O 63%, Mn 19%, Cr 18%", "motion": "stretches Cr–O"}, {"frequency_cm-1": 535, "symmetry": "E (⊥ c)", "relative_intensity": 100, "raman_active": true, "kinetic_energy": "O 75%", "motion": "stretches Cr–O and Mn–O"}, {"frequency_cm-1": 541, "symmetry": "A (∥ c)", "relative_intensity": 2, "raman_active": true, "kinetic_energy": "O 91%", "motion": "stretches Mn–O and Cr–O"}, {"frequency_cm-1": 579, "symmetry": "E (⊥ c)", "relative_intensity": 11, "raman_active": true, "kinetic_energy": "O 95%", "motion": "stretches Cr–O"}, {"frequency_cm-1": 610, "symmetry": "E (⊥ c)", "relative_intensity": 1, "raman_active": true, "kinetic_energy": "O 96%", "motion": "stretches Cr–O"}, {"frequency_cm-1": 625, "symmetry": "A (∥ c)", "relative_intensity": 0, "raman_active": true, "kinetic_energy": "O 100%", "motion": "stretches Mn–O"}, {"frequency_cm-1": 656, "symmetry": "A (∥ c)", "relative_intensity": 0, "raman_active": true, "kinetic_energy": "O 100%", "motion": "stretches Cr–O"}]}, "structure": {"cell": {"a": 4.967, "c": 13.511}, "sites": [["Ni", "3a", 0, 0, 0], ["Mn", "3a", 0, 0, 0.4914], ["Cr", "3a", 0, 0, 0.2943], ["Cr", "3a", 0, 0, 0.7985], ["O", "9b", 0.0098, 0.2988, 0.3969], ["O", "9b", 0.0235, 0.6753, 0.5582]], "relaxed_in": "r²SCAN+U (U = 2.4 eV on Ni, 1.7 eV on Mn and 1 eV on Cr)", "starting_structure": "a calculated one from the Alexandria database"}, "ground_state": {"method": "r²SCAN+U", "program": "dft", "energy_above_hull_meV_per_atom": 9, "magnetic_order": "ferrimagnetic"}, "notes_on_the_results": {"notes": ["The Born charges, as means over directions and each element's atoms, are 2.13 for Ni, 3.98 for Mn, 3.07 for Cr and −2.04 for O. A line's dipole needn't follow from the mean Born charges, since their principal values run from 2.33 to 4.04 for Cr and from −3.13 to −0.96 for O."]}, "run_times": {"this_property": ["r²SCAN+U finite-difference Γ-point phonons with their ground state (10 atoms, 196 k-points, spin-polarised): 3.7 min on 16 vCPUs (Intel Xeon).", "r²SCAN+U single point with Berry-phase polarisation (10 atoms, 6×6×6 k-mesh, spin-polarised): 30 s on 4 vCPUs (Intel Xeon).", "r²SCAN+U single point with Berry-phase polarisation, 20 runs (10 atoms, 6×6×6 k-mesh, spin-polarised): 12 to 34 s each on 16 vCPUs, summing to 7.7 min.", "HSE06 single point (10 atoms, 4×4×4 k-mesh, spin-polarised): 12 s on 16 vCPUs (AMD EPYC).", "HSE06 DFPT permittivity and Born charges with their ground state (10 atoms, 4×4×4 k-mesh, further k-points of its own for the field's response, spin-polarised): 2.2 min on 16 vCPUs (Intel Xeon).", "Together these used 3.7 vCPU-hours."]}}